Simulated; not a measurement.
{"property": "binding energies and charge levels of a defect pair", "host": "monoclinic ZrO₂", "formula": "ZrO2", "space_group": "P2_1/c", "defect": "Hf on a site of Zr next to an interstitial O", "symbol": "Hf_Zr–O_i", "method": "The defects' values and the gaps are calculated by DFT, and not measured. The main ones are the hybrid HSE06's, with PBE0's and r²SCAN's beside them where those were obtained. The program is the DFT code, a plane-wave PAW code, at 420 eV, with one mean-value k-point in each supercell. In every functional the cell is held at r²SCAN's lattice, and the host's sites and the distances between them are r²SCAN's. At each charge r²SCAN relaxed many starts in the small cell (sites, bonds made or broken, spins and random moves), and the best of those in the main cell. HSE06 then relaxed the best few at the charges that might be stable, with further starts where a carrier might settle on one atom. PBE0, whose gap is wider, relaxed HSE06's lowest states again. Charged cells have Kumagai and Oba's correction (Phys. Rev. B 89, 195205), by our own code, with the static permittivity. Band edges are the perfect crystal's in the same functional, a hybrid's from a coarse mesh plus r²SCAN's change to a fine one, and they aren't shifted to the measured gap. As a check of the size, r²SCAN's lowest structures were relaxed again in the large cell. There is no spin–orbit coupling, dispersion term or vibrational energy. Each run's spin is collinear and fixed. Open shells with no net spin were tried only on dangling bonds in a covalent crystal, or where some moments had turned over by themselves. Holes on separate anions were mostly tried only with parallel spins, so their net spin is undecided.", "known_error": "Against 60 measured levels of pairs, most of them in Si and none a deep one in an oxide, this method's HSE06 missed by 0.09 eV on average and by at most 0.42, so close levels or spins may be in the wrong order, and 14 of the 60 came out metastable or at or beyond a band's edge. Against 18 measured binding energies HSE06 missed by 0.21 eV on average and by at most 0.74, nearly always binding too strongly. Other functionals' values weren't checked against measurements. Levels in wide-gap oxides and nitrides are probably less sure, since they move with the share of exact exchange. The large cell moved about 95% of r²SCAN's levels and bindings by 0.09 eV or less, though it tends to move a layered host's further. Searching 61 defects again, with three times the random moves, found a lower state in HSE06 for 5 of them, by 0.2 to 0.5 eV, and at 7 of 183 stable charges.", "definitions": "The two parts are nearest neighbours of their kinds of site, and an interstitial lies beside its partner or on an atom beside it. A binding energy is the separate parts' energy less the pair's, so it's positive where they attract. At a fixed charge the parts share it in the cheapest way that their counted states allow, which may leave a hole (h⁺) or an electron (e⁻) to the crystal. At a given Fermi level each has its own stable charge, and electrons come and go at that level. A neutral defect is the lowest of its neutral state and its charged ones with their carriers given to the crystal, at the band's edge or self-trapped. Each charge has the lowest sites, shape and spin that were found for it, so a level may join states on unlike sites. Levels are thermodynamic. Stable charges, structures and unlabelled values are HSE06's. A level at or just beyond an edge is of a localised state, and may lie inside the real gap, above all where HSE06's is too narrow. Another functional's values are for the same charges, from its own valence band, and may lie outside its own gap. They're left out where no such state was obtained in it, or its lowest isn't counted. A state isn't counted if a carrier has over 30% of its weight spread on the far half of the atoms, so shallow, hydrogen-like levels are missing, and such a donor or acceptor shows as charged across the gap. Nor is one in which the host breaks down at an extreme charge, by joining its anions with more holes than the parts bring or by further atoms leaving their sites, though most that have a milder charge's shape do count, as do most pairs with v_O at +2. Such states weren't searched in full. A state's energy is its cell's less the perfect cell's, with its electrons exchanged at the valence band's top and no reservoir for its atoms. Its nearest atoms are in Å from its middle. An atom's moment is the spin in its share of the cell, which can be a neighbour's dangling bond's. A small v is a vacancy.", "band_gap_eV": {"HSE06": 5.21, "PBE0": 5.97, "r2SCAN": 4.16}, "binding_energies": {"at_fixed_charge": [{"reaction": "Hf_Zr(0) + O_i(+2) → Hf_Zr–O_i(+2)", "binding_eV": {"HSE06": 0.0, "PBE0": 0.0, "r2SCAN": 0.0, "r2SCAN_in_the_large_cell": 0.0}}, {"reaction": "Hf_Zr(0) + O_i(0) → Hf_Zr–O_i(0)", "binding_eV": {"HSE06": -0.04, "PBE0": -0.04, "r2SCAN": -0.04, "r2SCAN_in_the_large_cell": -0.04}}, {"reaction": "Hf_Zr(0) + O_i(-2) → Hf_Zr–O_i(-2)", "binding_eV": {"HSE06": 0.0, "PBE0": 0.0, "r2SCAN": 0.0, "r2SCAN_in_the_large_cell": 0.0}}], "by_fermi_level_in_HSE06": [{"fermi_level": "the host's own trapped hole's", "reaction": "Hf_Zr(0) + O_i(+2) → Hf_Zr–O_i(+2)", "binding_eV": {"HSE06": 0.0}}, {"fermi_level": "mid-gap", "reaction": "Hf_Zr(0) + O_i(-2) → Hf_Zr–O_i(-2)", "binding_eV": {"HSE06": 0.0}}, {"fermi_level": "the conduction band's bottom", "reaction": "Hf_Zr(0) + O_i(-2) → Hf_Zr–O_i(-2)", "binding_eV": {"HSE06": 0.0}}], "between_neutral_defects_in_HSE06": {"binding_eV": {"HSE06": -0.04}, "with_their_carriers_in_the_crystal": []}}, "stable_charges_in_HSE06": [2, 0, -2], "charge_transition_levels": [{"transition": "(+2/0)", "above_valence_band_eV": {"HSE06": 0.99, "PBE0": 1.37, "r2SCAN": 0.25, "r2SCAN_in_the_large_cell": 0.25}, "below_conduction_band_in_HSE06_eV": 4.22}, {"transition": "(0/-2)", "above_valence_band_eV": {"HSE06": 2.46, "PBE0": 2.85, "r2SCAN": 1.64, "r2SCAN_in_the_large_cell": 1.65}, "below_conduction_band_in_HSE06_eV": 2.74}], "levels_of_metastable_charges_between": [{"transition": "(+2/+1)", "above_valence_band_eV": {"HSE06": 1.01, "PBE0": 1.4, "r2SCAN": 0.16, "r2SCAN_in_the_large_cell": 0.17}, "below_conduction_band_in_HSE06_eV": 4.2}, {"transition": "(+1/0)", "above_valence_band_eV": {"HSE06": 0.97, "PBE0": 1.34, "r2SCAN": 0.34, "r2SCAN_in_the_large_cell": 0.34}, "below_conduction_band_in_HSE06_eV": 4.24}, {"transition": "(0/-1)", "above_valence_band_eV": {"HSE06": 2.89, "r2SCAN": 1.97}, "below_conduction_band_in_HSE06_eV": 2.32}, {"transition": "(-1/-2)", "above_valence_band_eV": {"HSE06": 2.04, "r2SCAN": 1.32}, "below_conduction_band_in_HSE06_eV": 3.17}], "parts_alone": {"Hf_Zr": {"stable_charges_in_HSE06": [0], "charge_transition_levels": []}, "O_i": {"stable_charges_in_HSE06": [2, 0, -2], "charge_transition_levels": [{"transition": "(+2/0)", "above_valence_band_eV": {"HSE06": 0.97, "PBE0": 1.35, "r2SCAN": 0.23, "r2SCAN_in_the_large_cell": 0.24}, "below_conduction_band_in_HSE06_eV": 4.24}, {"transition": "(0/-2)", "above_valence_band_eV": {"HSE06": 2.48, "PBE0": 2.86, "r2SCAN": 1.66, "r2SCAN_in_the_large_cell": 1.66}, "below_conduction_band_in_HSE06_eV": 2.73}], "levels_of_metastable_charges_between": [{"transition": "(+2/+1)", "above_valence_band_eV": {"HSE06": 1.0, "PBE0": 1.39, "r2SCAN": 0.15, "r2SCAN_in_the_large_cell": 0.15}, "below_conduction_band_in_HSE06_eV": 4.21}, {"transition": "(+1/0)", "above_valence_band_eV": {"HSE06": 0.95, "PBE0": 1.32, "r2SCAN": 0.32, "r2SCAN_in_the_large_cell": 0.33}, "below_conduction_band_in_HSE06_eV": 4.26}, {"transition": "(0/-1)", "above_valence_band_eV": {"HSE06": 2.93, "PBE0": 3.31, "r2SCAN": 2.01, "r2SCAN_in_the_large_cell": 2.02}, "below_conduction_band_in_HSE06_eV": 2.28}, {"transition": "(-1/-2)", "above_valence_band_eV": {"HSE06": 2.03, "PBE0": 2.42, "r2SCAN": 1.32, "r2SCAN_in_the_large_cell": 1.31}, "below_conduction_band_in_HSE06_eV": 3.17}]}}, "states": [{"method": "HSE06", "charge": 2, "stable_for_fermi_levels_eV": [0.0, 0.99], "net_spin_μB": 0, "structure": "One Hf lies on a 7-fold site of Zr, with 7 O at 2.04 to 2.31 Å. One O lies between the sites, with 2 O at 1.42 to 1.44 Å and 2 Zr at 2.29 to 2.62 Å. Those two atoms are 3.07 Å apart.", "energy_eV": {"HSE06": -12100.64}, "of_which_Kumagai_Oba_correction_eV": 0.563, "nearest_atoms": ["Hf 0.66 -1.36 0.28", "O -0.66 1.36 -0.28", "O -0.98 2.68 0.14", "O -0.60 0.49 0.86", "O -1.16 -2.26 0.12", "O 1.68 -2.78 -0.86", "O 1.27 -2.75 1.74", "O 2.14 -0.10 -0.62", "O -0.14 -0.65 -1.58", "O 1.57 -0.21 1.98", "Zr -2.64 1.33 0.87", "O -0.70 2.12 -2.60", "Zr 0.99 0.95 -2.27", "O 1.71 2.47 -0.87", "O -3.08 -0.13 -0.59", "O -3.40 2.44 -0.82"], "next_state_found": {"method": "HSE06", "higher_by_eV": {"HSE06": 0.07}, "net_spin_μB": 0, "structure": "One O lies between the sites, with 2 O at 1.42 to 1.43 Å and 3 Zr at 2.45 to 2.71 Å. One Hf lies on a 7-fold site of Zr, with 7 O at 2.04 to 2.26 Å. Those two atoms are 3.14 Å apart."}}, {"method": "HSE06", "charge": 1, "stable_for_fermi_levels_eV": null, "net_spin_μB": 1, "structure": "One O lies between the sites, with 1 O at 1.35 Å, 2 Zr at 2.19 to 2.59 Å and 1 Hf at 2.81 Å. One Hf lies on a 7-fold site of Zr, with 8 O at 2.05 to 2.81 Å. Those two atoms are 2.81 Å apart. Its largest moments, in μB, are 0.56 on O, 0.18 on O and 0.17 on O.", "energy_eV": {"HSE06": -12099.628}, "of_which_Kumagai_Oba_correction_eV": 0.204}, {"method": "HSE06", "charge": 0, "stable_for_fermi_levels_eV": [0.99, 2.46], "net_spin_μB": 0, "structure": "One Hf lies on a 7-fold site of Zr, with 8 O at 2.08 to 2.31 Å. One O lies 0.74 Å from a 3-fold site of O, with 1 O at 1.45 Å, 2 Zr at 2.19 to 2.37 Å and 1 Hf at 2.31 Å. Those two atoms are 2.31 Å apart.", "energy_eV": {"HSE06": -12098.66}, "of_which_Kumagai_Oba_correction_eV": 0, "nearest_atoms": ["O -0.44 1.05 0.19", "Hf 0.44 -1.05 -0.19", "O -1.09 -0.02 0.92", "O -1.26 -2.21 -0.51", "O -0.35 -0.38 -2.05", "O 1.09 -2.47 1.27", "O 1.99 0.12 -1.11", "O 1.50 -2.54 -1.34", "Zr -2.54 1.66 0.30", "O 1.49 0.06 1.52", "Zr -0.03 1.19 2.52", "O -1.42 3.28 -0.38", "O 1.11 2.82 1.32", "O -1.74 2.28 2.17", "O 1.49 2.67 -1.33"], "next_state_found": {"method": "HSE06", "higher_by_eV": {"HSE06": 0.02}, "net_spin_μB": 0, "structure": "One Hf lies on a 7-fold site of Zr, with 8 O at 2.08 to 2.31 Å. One O lies 0.73 Å from a 3-fold site of O, with 1 O at 1.44 Å, 1 Hf at 2.19 Å and 2 Zr at 2.29 to 2.39 Å. Those two atoms are 2.19 Å apart."}}, {"method": "HSE06", "charge": -1, "stable_for_fermi_levels_eV": null, "net_spin_μB": 1, "structure": "One O lies between the sites, with 5 O at 2.04 to 2.64 Å and 3 Zr at 2.11 to 2.35 Å. One Hf lies on a 7-fold site of Zr, with 7 O at 2.06 to 2.26 Å. Those two atoms are 3.23 Å apart. Its largest moments, in μB, are 0.60 on O and 0.38 on O.", "energy_eV": {"HSE06": -12095.773}, "of_which_Kumagai_Oba_correction_eV": -0.058}, {"method": "HSE06", "charge": -2, "stable_for_fermi_levels_eV": [2.46, 5.21], "net_spin_μB": 0, "structure": "One Hf lies on a 7-fold site of Zr, with 7 O at 2.04 to 2.36 Å. One O lies between the sites, with 3 Zr at 2.08 to 2.17 Å and 5 O at 2.35 to 2.61 Å. Those two atoms are 3.34 Å apart. Of the host's other atoms, these have drawn together: Zr–O from 3.75 to 2.79 Å.", "energy_eV": {"HSE06": -12093.735}, "of_which_Kumagai_Oba_correction_eV": 0.011, "nearest_atoms": ["Hf 0.17 0.01 1.66", "O -0.17 -0.01 -1.66", "O -1.14 -1.22 2.63", "O -1.45 1.20 1.19", "Zr -1.97 0.39 -0.71", "O 1.70 -0.97 0.61", "Zr 0.46 -1.96 -1.11", "O -0.90 -1.17 0.24", "O 0.85 1.56 3.00", "Zr 0.89 0.08 -3.56", "O 1.30 -0.97 3.26", "O 1.26 1.66 0.36", "O -0.01 -1.77 -3.27", "O -1.24 2.25 -1.30", "O 1.76 1.64 -2.28", "O 2.23 -0.99 -2.03", "O -0.73 1.26 -4.01", "O -2.94 -1.00 -2.05"], "next_state_found": {"method": "HSE06", "higher_by_eV": {"HSE06": 0.04}, "net_spin_μB": 0, "structure": "One O lies between the sites, with 2 Zr at 2.08 to 2.12 Å, 1 Hf at 2.17 Å and 5 O at 2.35 to 2.60 Å. One Hf lies on a 7-fold site of Zr, with 8 O at 2.05 to 2.45 Å. Those two atoms are 2.17 Å apart. Of the host's other atoms, these have drawn together: O–Zr from 3.75 to 2.79 Å."}}], "search": {"charges_tried": [-4, -3, -2, -1, 0, 1, 2], "r2SCAN_relaxations_in_the_small_cell": 417, "r2SCAN_relaxations_in_the_main_cell": 46, "HSE06_relaxations": 35}, "host_crystal": {"lattice": "relaxed in r²SCAN", "primitive_cell_Å": ["5.1540 0.0000 -0.0098", "0.0000 5.2256 0.0000", "-0.8618 0.0000 5.2606"], "atoms_Å": ["Zr 0.9036 0.2201 1.5249", "Zr 3.3885 5.0055 3.7259", "Zr 3.8195 2.8328 1.0956", "Zr 0.4727 2.3927 4.1552", "O -0.1904 3.8812 2.7459", "O 4.4826 1.3444 2.5049", "O 4.0516 1.2684 5.1352", "O 0.2405 3.9572 0.1156", "O 1.6574 0.8734 3.4432", "O 2.6348 4.3522 1.8076", "O 2.2039 3.4861 4.4379", "O 2.0883 1.7394 0.8129"], "static_permittivity_in_r2SCAN_xx_yy_zz": [22.5, 21.0, 16.8], "supercells": {"small": {"atoms": 72, "nearest_image_Å": 9.6}, "main": {"atoms": 144, "nearest_image_Å": 12.5, "matrix": [[-1, -2, -1], [1, -2, 1], [-2, 1, 1]], "k_point": [0.23, -0.23, 0.208]}, "large": {"atoms": 288, "nearest_image_Å": 16}}}, "notes_on_the_results": {"notes_with_values_in_HSE06_unless_they_name_another_method": ["In HSE06 the host traps a hole by itself, 0.17 eV from the band's edge, so a further one that a defect holds no more than 0.05 eV deeper isn't counted."]}, "run_times": ["search of many r²SCAN relaxations, four at a time, in the small cell, 11 runs (72 to 73 atoms): 909 to 1,589 s each on 16 vCPUs (AMD EPYC).", "r²SCAN relaxation, in the main cell, 47 runs: 39 to 334 s each on 8 vCPUs (AMD EPYC, Intel Xeon).", "HSE06 band edges, in the primitive cell (12 atoms): 15 s on 32 vCPUs (AMD EPYC).", "r²SCAN band edges, in the primitive cell, 2 runs (12 atoms): 4 to 33 s each on 32 vCPUs (AMD EPYC).", "HSE06 relaxation, in the main cell, 36 runs: 6 to 26 s each on one H100.", "r²SCAN relaxation, in the large cell, 5 runs: 4 to 11 s each on one H100.", "PBE0 relaxation, in the main cell, 5 runs: 5 to 13 s each on one H100.", "PBE0 band edges, in the primitive cell (12 atoms): 13 s on 32 vCPUs (AMD EPYC)."]}